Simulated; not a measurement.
{"defect": "interstitial H", "place": "5.8 Å into the Al₀.₂₅Ga₀.₇₅N from interface 2, the N face, (000-1), of Al₀.₂₅Ga₀.₇₅N under Si₃N₄", "stack": "Si₃N₄ on the polar faces of Al₀.₂₅Ga₀.₇₅N", "series": ["interstitial H in a stack of Si₃N₄ on the polar faces of Al₀.₂₅Ga₀.₇₅N, by its depth at interface 2, the N face, (000-1), of Al₀.₂₅Ga₀.₇₅N under Si₃N₄"], "model": "The clean cell has 292 atoms and is 11.5 × 11.5 Å in the plane. It repeats 12 Å of Al₀.₂₅Ga₀.₇₅N and 11 Å of amorphous Si₃N₄, with no vacuum. In the plane the Al₀.₂₅Ga₀.₇₅N has r²SCAN's lattice constant of GaN (a = 3.184 Å). About a quarter of each plane's cations are Al, at random, but its band edges are an ordered alloy's. The film is one small network of about 3.0 g/cm³, which stands in for the glass. 10% of its atoms are H, which its band edges and permittivity leave out. Interface 1 has ten Ga–N and three Al–N bonds to the film. Interface 2 has seven N–Si bonds to the film, with three threefold N atoms left unbonded to it. Both faces' bonding was chosen by counting electrons, to fill every bond and to offset the crystal's polarisation. In r²SCAN the highest filled level, which lies mostly on N in the film, is 0.5 eV over the channel's valence edge. The cell has one twofold N atom, five fourfold N atoms and one fivefold Si atom. The cell has the bonds of a model of Si₃N₄ on the polar faces of GaN. That is one of 48 networks that were annealed by switching bonds under a model of springs, with 21 H atoms on chosen sorts of site. The learned potential PET-MAD relaxed the lowest, and r²SCAN chose among eight for a low energy, a clean gap, a small field in the channel and a usual density. The cell was aged until 47 anneals and pushes with PET-MAD proposed nothing that r²SCAN put 0.01 eV lower. r²SCAN then relaxed its atoms and its period. A real interface has many local structures, and this is only one.", "method": "Plane-wave PAW DFT in our DFT code, with waves that fade out about a cutoff of 510 eV and end at 561, the one k-point (¼, ¼, ¼) and 0.01 eV of Gaussian smearing. The meta-GGA r²SCAN and the screened hybrid HSE06 each relaxed all the atoms, at a fixed lattice. The learned potential PET-MAD, which knows no charge, relaxed 70 starts near this site and proposed 32 forms. Rough neutral single points, and then the relaxed states' orbitals, suggested which charges could be stable with the Fermi level between about 0.0 and 4.0 eV on HSE06's scale below. No charge past ±4 was tried, nor past ±2 in a cell that differs from the clean one only by an O atom or an added H. r²SCAN relaxed the likeliest forms, and some that were built by rule, with the charge +1, 0 or −1. In each charge that it held, it also relaxed any new form among the lowest two that another learned potential found from those forms and 32 or more distortions. That search had two rounds, whose starts and forms are counted together, repeats included. The second had more and other distortions, and handed up to twice as many forms to r²SCAN. HSE06 relaxed the lowest of them and further starts, with the charge +1, 0 or −1. Each charge's lowest state was then solved again, in every functional, with a free spin and a search for lower electronic states. A charge counts only if it stays at the defect. Its periodic images are removed by this study's own solution of Komsa and Pasquarello's model, with a Gaussian charge and a fitted dipole between layers of calculated permittivity, lined up at the far atoms. As a check, HSE06 relaxed each state again in a cell of twice the area, without that search. A layer's band edges are calculated apart, in the same functional on a k-mesh, and lined up by the potential at its inner atoms. They are the bulk material's, and lack a thin layer's confinement, though a monolayer's are those of the lone sheet. A crystal's have r²SCAN's shift from spin–orbit coupling, which nothing else has, and a glass's lie in the tails of its bands. No energy has vibrations or temperature.", "known_errors": "Against 10 measured levels of dangling bonds at Si and SiC under SiO₂, HSE06 was 0.58 eV off on average (28% of the gap). That failed our check, as it did no better between like cases than predicting no change. On Si its +1/0 levels were on average 0.31 eV too low (28%), and its 0/−1 levels 0.13 eV too high (12%). On SiC those of a C adatom over a second-layer C, which may not be the measured centre, were 2.01 eV too high (62%). On the hollow site, which was tried afterwards, its +1/0 level was 0.43 eV too low (13%), and its 0/−1 level 0.92 eV too high (28%). Against 46 measured levels of main-group defects in bulk crystals, placed in the middle of such stacks' channels, HSE06 gave a value for 43, and was 0.13 eV off on average (7% of the gap). That missed our marks, but beat predicting no change between like cases. Against 24 measured levels of transition metals placed likewise, HSE06 was 0.18 eV off on average (13% of the gap). That passed our check. Against 9 measured levels in insulators, which are less surely assigned, HSE06 gave a value for 7, and was 0.54 eV off on average (8% of the insulator's calculated gap), mostly too low. That missed our marks, but beat predicting no change between like cases. Against 36 measured valence offsets at insulators, HSE06 was 0.73 eV off on average (36% of their size), mostly too low. That missed our marks, but beat predicting no change between like cases. HSE06's isotropic hyperfine couplings were a median of 22% from 9 measured ones. That missed our marks, but beat predicting no change between like cases. This stack's HSE06 barrier for holes from Al₀.₂₅Ga₀.₇₅N into amorphous Si₃N₄, at its (0001) face, is 0.83 eV (19% of the latter layer's calculated gap) under one laboratory's measurement. This stack's HSE06 barrier for electrons from Al₀.₂₅Ga₀.₇₅N into amorphous Si₃N₄, at its (0001) face, is 0.70 eV (94%) over one laboratory's measurement. At the nitride's K centre (a dangling bond on Si with three N behind it), HSE06 had the neutral's spin on that Si, as measured, at 6 of 6 sites, and the measured negative U at 2 of 6 sites (with no value at 1). The mean of its two levels was 1.22 eV too low (27% of the gap). This is no independent check. A 4×4 k-mesh moved r²SCAN's formation energies of seven defects by up to 0.03 eV (about 1%) in a stack on Si that is 12 Å wide, and a Si vacancy's by 0.18 eV (about 5%) in one of 11 Å. The search for forms had one round unless the method says two, and it can miss a lower one, above all in a glass. After one round, a harder search put some charge over 0.1 eV lower in r²SCAN in 18 of 70 random defects, by 0.55 eV on average (19% of those formation energies) and up to 1.3. After two, a third round did so in 8 of 50 others, by 0.47 eV on average (23% of those formation energies) and up to 1.0. A state with fewer than two unpaired electrons had our DFT code's light search for lower electronic states, and its standard one lowered none of 180 such states. In 139 defects, VASP's r²SCAN levels on the same structures differed by 0.02 eV on average (0.8% of the first layer's HSE06 gap).", "notes": ["In HSE06's charge 0 the H is no atom or hydride, but still a proton on an anion, and each electron beyond charge +1 lies on the stack's own atoms beside it.", "In charge −1 it lies 4.6 Å into the Al₀.₂₅Ga₀.₇₅N from interface 2, the N face, (000-1), of Al₀.₂₅Ga₀.₇₅N under Si₃N₄.", "In HSE06 the valence band of amorphous Si₃N₄ reaches into the gap of Al₀.₂₅Ga₀.₇₅N, to 0.40 eV, so a level or a Fermi level under that lies in that band.", "At a level outside the gap of Al₀.₂₅Ga₀.₇₅N, one of the two charges would in time give its carrier to those bands. It stays at the defect here, since this thin cell's gap is wider or its own atoms hold it."], "conventions": "Edges, levels and orbitals count from each functional's own valence edge of Al₀.₂₅Ga₀.₇₅N, where that layer comes nearest to the defect. A formation energy has the Fermi level there, and exchanges atoms with H₂ molecules. Atoms keep their numbers in the clean stack. The near atoms' places count from the defect's centre, with z across the layers. Each is at its periodic image nearest that, so a bond may cross the cell's edge. An IAO charge is an atom's charge in our DFT code's intrinsic atomic orbitals. A distortion includes any shift of whole layers against each other, which so small a cell can exaggerate.", "band_edges_eV": {"HSE06": {"Al₀.₂₅Ga₀.₇₅N": {"valence": 0.0, "conduction": 3.72}, "amorphous Si₃N₄": {"valence": 0.4, "conduction": 4.84}}, "HISS": {"Al₀.₂₅Ga₀.₇₅N": {"valence": 0.0, "conduction": 4.6}, "amorphous Si₃N₄": {"valence": 0.36, "conduction": 5.63}}, "TASK": {"Al₀.₂₅Ga₀.₇₅N": {"valence": 0.0, "conduction": 3.68}, "amorphous Si₃N₄": {"valence": 0.46, "conduction": 4.97}}, "r²SCAN": {"Al₀.₂₅Ga₀.₇₅N": {"valence": 0.0, "conduction": 2.9}, "amorphous Si₃N₄": {"valence": 0.49, "conduction": 4.05}}, "G₀W₀ from HSE06, in the bulk crystal, on HSE06's scale, with no like correction to the defect's levels": {"known_error": "G₀W₀'s edges aren't shown to be better than the hybrids'. It has no vertex terms or vibrations, its gap of Si is 1.41 eV, or 26% over the 1.12 measured at room temperature, and a start from r²SCAN made seven crystals' gaps 6 to 15% narrower.", "Al₀.₂₅Ga₀.₇₅N": {"valence": -0.83, "conduction": 3.66}}}, "lowest held charges as the Fermi level rises through the gap of Al₀.₂₅Ga₀.₇₅N": {"HSE06": ["+1", "−1"], "HISS": ["+1", "−1"], "TASK": ["+1", "−1"], "r²SCAN": ["+1", "−1"]}, "charge_transition_levels": [{"charges": "+1/0", "eV": {"HSE06": 4.66, "HISS": 5.21, "TASK": 4.3, "r²SCAN": 3.95}, "against Al₀.₂₅Ga₀.₇₅N": {"over the conduction edge": ["HSE06", "HISS", "TASK", "r²SCAN"]}, "in_HSE06": {"both_charges_can_be_the_lowest": false, "mass_weighted_distortion_angstrom_root_u": 5.2, "note": "The two charges differ in their bonds, so the distortion and any relaxation energy include that rebonding, which may have a barrier.", "from the edges of Al₀.₂₅Ga₀.₇₅N, eV": {"over_valence": 4.66, "under_conduction": -0.94}, "from the edges of amorphous Si₃N₄, eV": {"over_valence": 4.26, "under_conduction": 0.18}, "at the fixed atoms of charge 0": {"vertical_level_eV": 2.67, "relaxation_energy_eV": 1.99}, "eV in a cell of twice the area": 4.6}}, {"charges": "+1/−1", "eV": {"HSE06": 3.26, "HISS": 3.75, "TASK": 2.75, "r²SCAN": 2.64}, "against Al₀.₂₅Ga₀.₇₅N": {"in the gap": ["HSE06", "HISS", "TASK", "r²SCAN"]}, "in_HSE06": {"both_charges_can_be_the_lowest": true, "mass_weighted_distortion_angstrom_root_u": 6.0, "note": "The two charges differ in their bonds, so the distortion and any relaxation energy include that rebonding, which may have a barrier.", "from the edges of Al₀.₂₅Ga₀.₇₅N, eV": {"over_valence": 3.26, "under_conduction": 0.46}, "from the edges of amorphous Si₃N₄, eV": {"over_valence": 2.86, "under_conduction": 1.58}, "eV in a cell of twice the area": 3.24}}, {"charges": "0/−1", "eV": {"HSE06": 1.86, "HISS": 2.3, "TASK": 1.19, "r²SCAN": 1.33}, "against Al₀.₂₅Ga₀.₇₅N": {"in the gap": ["HSE06", "HISS", "TASK", "r²SCAN"]}, "in_HSE06": {"both_charges_can_be_the_lowest": false, "mass_weighted_distortion_angstrom_root_u": 5.8, "note": "The two charges differ in their bonds, so the distortion and any relaxation energy include that rebonding, which may have a barrier.", "from the edges of Al₀.₂₅Ga₀.₇₅N, eV": {"over_valence": 1.86, "under_conduction": 1.86}, "from the edges of amorphous Si₃N₄, eV": {"over_valence": 1.46, "under_conduction": 2.99}, "at the fixed atoms of charge −1": {"vertical_level_eV": 0.78, "relaxation_energy_eV": 1.08}, "eV in a cell of twice the area": 1.88}}], "U = E(q+1) + E(q−1) − 2E(q), in eV, by q": {"0": {"HSE06": -2.8, "HISS": -2.91, "TASK": -3.1, "r²SCAN": -2.62}}, "charge_states": [{"charge": "+1", "formation_energy_eV": {"HSE06": -1.76, "HISS": -2.26, "r²SCAN": -1.1}, "in_HSE06": {"net_spin_moment_mu_B": 0, "atoms": [{"atom": "H293", "bonds_angstrom": {"N65": 1.008}, "iao_charge": 0.24}, {"atom": "Al50", "bonds_angstrom": {"N36": 1.872, "N33": 1.885, "N38": 1.886, "N5": 1.925}, "bond_angles_degrees": [94.2, 96.2, 96.7, 117.4, 119.2, 120.5], "iao_charge": 1.06, "iao_charge_in_the_clean_stack": 1.08}, {"atom": "N65", "bonds_angstrom": {"H293": 1.008, "Al81": 1.905, "Ga83": 1.963, "Ga78": 1.968}, "bond_angles_degrees": [95.2, 106.6, 109.1, 113.4, 114.3, 115.9], "iao_charge": -0.84, "iao_charge_in_the_clean_stack": -0.96}], "new_bonds_angstrom": {"N5–Al50": 1.93, "N65–H293": 1.01}, "broken_bonds_angstrom": {"Al50–N65": 2.99}, "largest_move_of_a_host_atom_angstrom": {"within 5 Å": 0.79, "beyond": 0.14}, "included_correction_for_periodic_images_eV": 0.09, "near_atoms_angstrom": {"N65": [0.14, 0.48, 0.29], "H293": [0.13, 0.31, -0.7], "Ga78": [-0.3, -1.37, 0.8], "Al81": [-1.17, 1.79, 0.72], "Ga83": [1.98, 0.99, 0.74], "N62": [-2.06, -1.8, 0.09], "Al50": [0.22, 0.53, -2.7], "N33": [-0.27, -1.28, -2.46], "N64": [1.04, -2.59, 0.1], "N93": [-0.24, -1.36, 2.72], "N63": [-2.87, 1.22, 0.1], "N68": [3.26, -0.29, 0.02], "Ga47": [-2.04, -1.8, -1.86], "N36": [-1.13, 1.81, -2.53], "Ga110": [0.17, 0.47, 3.29], "N96": [-1.13, 1.76, 2.59], "Ga49": [1.06, -2.57, -1.84], "N38": [2.03, 1.02, -2.54], "N5": [0.25, 0.49, -4.62]}}, "change of HSE06's formation energy in a cell of twice the area, eV": 0.03, "higher_forms_without_the_electronic_search": {"r²SCAN": [{"eV_higher": 1.04, "net_spin_moment_mu_B": 0, "new_bonds_angstrom": {"N71–H293": 1.02, "Ga83–H293": 1.87}, "broken_bonds_angstrom": {"N71–Ga83": 2.63}}, {"eV_higher": 1.09, "net_spin_moment_mu_B": 0, "new_bonds_angstrom": {"N36–H293": 1.03}, "broken_bonds_angstrom": {"Ga21–N36": 2.51}}, {"eV_higher": 1.13, "net_spin_moment_mu_B": 0, "new_bonds_angstrom": {"N66–H293": 1.04}}]}}, {"charge": "0", "formation_energy_eV": {"HSE06": 2.9, "HISS": 2.95, "r²SCAN": 2.85}, "in_HSE06": {"net_spin_moment_mu_B": 1, "atoms": [{"atom": "H293", "bonds_angstrom": {"N65": 1.049, "Ga78": 1.818}, "bond_angles_degrees": [166.8], "iao_charge": 0.21}, {"atom": "Ga78", "bonds_angstrom": {"H293": 1.818, "N93": 1.934, "N64": 1.943, "N62": 1.963}, "bond_angles_degrees": [96.8, 100.4, 113.0, 114.1, 114.9, 115.6], "iao_charge": 0.58, "iao_charge_in_the_clean_stack": 0.85}, {"atom": "N65", "bonds_angstrom": {"H293": 1.049, "Al81": 1.884, "Al50": 1.936, "Ga83": 1.94}, "bond_angles_degrees": [94.9, 96.4, 97.8, 114.4, 119.4, 122.7], "iao_charge": -0.92, "iao_charge_in_the_clean_stack": -0.96}], "new_bonds_angstrom": {"N65–H293": 1.05, "Ga78–H293": 1.82}, "broken_bonds_angstrom": {"N65–Ga78": 2.85}, "largest_move_of_a_host_atom_angstrom": {"within 5 Å": 0.57, "beyond": 0.1}, "hirshfeld_spins": {"Ga78": 0.32, "N65": 0.16, "N93": 0.07, "H293": 0.07}, "hyperfine_couplings_MHz": [{"atom": "Ga78", "isotope": "Ga-69", "isotropic": 2144.7, "principal_values": [2039.1, 2039.5, 2355.4]}, {"atom": "H293", "isotope": "H-1", "isotropic": -54.5, "principal_values": [-94.6, -92.0, 23.1]}, {"atom": "N65", "isotope": "N-14", "isotropic": 56.9, "principal_values": [47.1, 47.2, 76.3]}, {"atom": "N93", "isotope": "N-14", "isotropic": 33.2, "principal_values": [29.5, 29.7, 40.5]}], "localised_orbitals": [{"eV": 3.02, "spin": "up", "filling": 1.0, "share_on_the_near_atoms": 0.84, "largest_shares": {"Ga78": 0.22, "H293": 0.21, "N65": 0.14, "N93": 0.08}}], "included_correction_for_periodic_images_eV": 0.0, "near_atoms_angstrom": {"H293": [0.0, 0.0, 0.0], "N65": [0.27, 0.97, -0.28], "Ga78": [-0.34, -1.57, 0.86], "Al81": [-1.13, 1.85, 0.62], "Al50": [0.24, 0.62, -2.18], "Ga83": [1.98, 1.04, 0.64], "N33": [-0.26, -1.24, -2.41], "N62": [-2.12, -1.87, 0.1], "N64": [1.07, -2.68, 0.11], "N63": [-2.85, 1.22, 0.09], "N93": [-0.26, -1.44, 2.79], "N96": [-1.11, 1.73, 2.51], "Ga110": [0.17, 0.42, 3.23], "N68": [3.25, -0.3, 0.01], "Ga47": [-2.02, -1.8, -1.85], "Ga49": [1.05, -2.56, -1.82], "N36": [-1.16, 1.86, -2.55]}}, "change of HSE06's formation energy in a cell of twice the area, eV": -0.03}, {"charge": "−1", "formation_energy_eV": {"HSE06": 4.75, "HISS": 5.24, "r²SCAN": 4.18}, "in_HSE06": {"net_spin_moment_mu_B": 0, "atoms": [{"atom": "H293", "bonds_angstrom": {"Al50": 1.757, "Al56": 1.76, "Al51": 1.805}, "bond_angles_degrees": [109.6, 109.7, 109.9], "iao_charge": -0.3}], "new_bonds_angstrom": {"Al50–H293": 1.76, "Al51–H293": 1.8, "Al56–H293": 1.76}, "largest_move_of_a_host_atom_angstrom": {"within 5 Å": 0.16, "beyond": 0.08}, "localised_orbitals": [{"eV": 1.15, "spin": "both", "filling": 1.0, "share_on_the_near_atoms": 0.81, "largest_shares": {"H293": 0.34, "N36": 0.09, "N39": 0.08, "N38": 0.07}}], "included_correction_for_periodic_images_eV": 0.12, "near_atoms_angstrom": {"N65": [0.14, 0.45, 0.08], "Ga78": [-0.28, -1.31, 0.71], "Al50": [0.23, 0.63, -1.86], "Al81": [-1.11, 1.75, 0.67], "Ga83": [1.92, 0.98, 0.69], "H293": [0.62, 2.22, -1.24], "N33": [-0.25, -1.23, -2.41], "N62": [-2.07, -1.81, 0.09], "N64": [1.06, -2.6, 0.1], "N93": [-0.23, -1.35, 2.67], "N63": [-2.87, 1.21, 0.11], "N68": [3.26, -0.3, 0.02], "Ga47": [-2.01, -1.81, -1.87], "Ga110": [0.18, 0.46, 3.25], "N96": [-1.12, 1.75, 2.57], "N36": [-1.2, 1.75, -2.55], "Ga49": [1.06, -2.55, -1.84], "Al51": [-0.6, 3.41, -1.81], "Al56": [2.23, 2.7, -1.79]}}, "change of HSE06's formation energy in a cell of twice the area, eV": -0.01, "higher_forms_without_the_electronic_search": {"HSE06": [{"eV_higher": 0.2, "net_spin_moment_mu_B": 0, "new_bonds_angstrom": {"Ga49–H293": 1.9, "Al50–H293": 1.75, "Al53–H293": 1.74}}], "r²SCAN": [{"eV_higher": 0.18, "net_spin_moment_mu_B": 0, "new_bonds_angstrom": {"Ga49–H293": 1.89, "Al50–H293": 1.75, "Al53–H293": 1.73}}, {"eV_higher": 0.26, "net_spin_moment_mu_B": 0, "new_bonds_angstrom": {"Al81–H293": 1.75, "Ga83–H293": 1.83, "Al84–H293": 1.76}}, {"eV_higher": 0.3, "net_spin_moment_mu_B": 0, "new_bonds_angstrom": {"Ga48–H293": 1.77, "Al51–H293": 1.77, "Ga60–H293": 1.86}}, {"eV_higher": 0.34, "net_spin_moment_mu_B": 0, "new_bonds_angstrom": {"Ga46–H293": 1.87, "Al51–H293": 1.74, "Ga57–H293": 1.8}}, {"eV_higher": 2.21, "net_spin_moment_mu_B": 0, "new_bonds_angstrom": {"N65–H293": 1.08, "Ga78–H293": 1.79}, "broken_bonds_angstrom": {"N65–Ga78": 2.86}}]}}], "agreement_of_the_functionals": {"formation_energies_of_one_sign": "3 of 3"}, "run_times": ["r²SCAN relaxation in our DFT code, 24 runs (292 to 293 atoms): 58 to 542 s each on 16 vCPUs (AMD EPYC, AMD EPYC 9755, Intel Xeon).", "search of the defect's forms with the learned potential PET-MAD, 2 runs (293 atoms): 561 to 601 s each on 16 vCPUs (AMD EPYC).", "r²SCAN single point with a search for lower states in our DFT code, 4 runs (292 to 293 atoms): 137 to 963 s each on 16 vCPUs (AMD EPYC, Intel Xeon, Intel Xeon 6975P-C).", "r²SCAN rough single points on the proposed forms in our DFT code, 4 runs (293 atoms): 111 to 219 s each on 16 vCPUs (AMD EPYC, Intel Xeon).", "relaxations with a learned potential, and not DFT, 6 runs (293 atoms): 8 to 21 s each on one shared H100.", "HSE06 relaxation in our DFT code, 4 runs (292 to 293 atoms): 342 to 540 s each on 16 vCPUs (AMD EPYC, Intel Xeon, Intel Xeon 6975P-C).", "HSE06 single point with a search for lower states in our DFT code (292 atoms): 37 s on one H200.", "HSE06 relaxation in our DFT code, 2 runs (293 atoms): 456 to 594 s each on 32 vCPUs (AMD EPYC, Intel Xeon).", "HSE06 single point with a search for lower states in our DFT code, 3 runs (293 atoms): 743 to 1,999 s each on 32 vCPUs (AMD EPYC, Intel Xeon).", "HISS single point with a search for lower states in our DFT code, 3 runs (293 atoms): 50 to 78 s each on one H100.", "HISS single point with a search for lower states in our DFT code (292 atoms): 59 s on one H200.", "TASK single point with a search for lower states in our DFT code, 3 runs (293 atoms): 13 to 30 s each on one H100.", "TASK single point with a search for lower states in our DFT code (292 atoms): 134 s on 16 vCPUs (AMD EPYC).", "HSE06 single point with a search for lower states in our DFT code, 2 runs (293 atoms): 41 to 86 s each on one H100.", "r²SCAN relaxation in our DFT code (292 atoms): 16 s on one H100.", "HSE06 relaxation in our DFT code (584 atoms): 32 s on one H200.", "HSE06 relaxation in our DFT code, 3 runs (585 atoms): 42 to 79 s each on one H100."]}